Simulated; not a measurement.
{"formula": "MgSb2F12", "space_group": "P-1", "property": "band gap", "method": {"name": "HSE06, without phonons or spin–orbit coupling, but for the values that name the coupling", "program": "dft"}, "notes": ["The change that spin–orbit coupling makes to the gap is from HSE06 made self-consistent with it.", "Coordinates of k are in the reciprocal axes of the conventional cell."], "values": {"band_gap_eV": 7.05, "gap_type": "direct", "valence_top_at": "Γ", "conduction_bottom_at": "Γ", "least_direct_gap_eV": 7.05, "band_gap_with_spin_orbit_eV": 7.05, "least_direct_gap_with_spin_orbit_eV": 7.05}, "structure": {"cell": {"a": 4.933, "b": 5.337, "c": 8.507, "alpha": 74.33, "beta": 89.59, "gamma": 63}, "sites": [["Mg", "1a", 0, 0, 0], ["Sb", "2i", 0.2654, 0.5104, 0.7337], ["F", "2i", 0.0092, 0.7339, 0.8724], ["F", "2i", 0.0345, 0.2604, 0.4468], ["F", "2i", 0.0737, 0.26, 0.807], ["F", "2i", 0.4502, 0.7464, 0.0636], ["F", "2i", 0.4575, 0.7456, 0.7112], ["F", "2i", 0.4617, 0.7467, 0.3708]], "relaxed_in": "r²SCAN+rVV10", "starting_structure": "a guess, made by putting other elements into another crystal's structure, and relaxing or resizing it with learned potentials"}, "ground_state": {"method": "r²SCAN+rVV10", "program": "dft", "energy_above_hull_meV_per_atom": 0, "band_gap_eV": 5.54, "band_gap_with_spin_orbit_eV": 5.55, "magnetic_order": "none"}, "notes_on_the_results": {"notes": ["The valence bands are as high at the zone-boundary point k = (0, 0, 0.5), to within 0.01 eV."], "on_the_method": {"known_error": "In our tests on 19 halides to which it gave over 6 eV, HSE06 was 2 eV narrower than the measured gap on average."}}, "run_times": {"this_property": ["HSE06 single point with band energies, 2 runs (15 atoms, bands at 1 k-point): 15 s (18 k-points) and 16 s (32 k-points) on 16 vCPUs (AMD EPYC).", "HSE06+SOC single point with band energies (15 atoms, 18 k-points, bands at 1 k-point): 83 s on 16 vCPUs (AMD EPYC).", "Together these used 30 vCPU-minutes."]}}